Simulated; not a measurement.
{"formula": "EuOI", "space_group": "P4/nmm", "property": "one free layer's structure and bands, and the energy to peel it off the crystal", "method": {"name": "r²SCAN+rVV10", "program": "dft", "known_error": "Layers with moments or a Hubbard U are all but untested against measurement, and in our tests of r²SCAN+rVV10 on others its exfoliation energies lay within the wide scatter of measurements for three crystals and 35% under the one measurement for a fourth, and of gapless layers only graphene has been compared, whose work function it put 0.3 eV too low."}, "notes": ["The layer's values leave out spin–orbit coupling.", "The free layer keeps the order of spins that it has within the crystal, and no other was tried.", "Without a Hubbard U, r²SCAN can turn an insulating oxide or halide with moments into a metal, so the real layer may have a gap.", "With f moments and little or no gap, the free layer can settle with other f orbitals filled than the crystal has, which isn't checked directly, and which probably made an exfoliation energy about 75% too large in one test.", "The shortest contact between the crystal's layers is I–I.", "The layer was relaxed with about 14 Å of vacuum between its images, keeping its symmetry, and wasn't tested for distortions or unstable vibrations. Its cell is converged to about 0.3% by its stress, with any steps made between relaxations in fixed cells.", "The space group and the ground state are the bulk crystal's, as are the sizes of the errors in the later notes, though their warnings about the method hold for the layer too.", "The remaining notes are on the crystal's structure and ground state.", "r²SCAN can make the volume of a compound of divalent Eu 5% too small. It also binds trivalent Eu too weakly, by about 0.6 eV for each Eu atom beyond its usual error, in our test against measurement."], "caution": "The crystal's structure or ground state is in some doubt; see the notes after the results.", "structure": {"free_layer": {"layer_group_in_its_standard_setting": "p4/nmm", "cell": {"a": 3.973, "b": 3.973, "gamma": 90.0}, "columns": ["element", "x", "y", "height_Å", "moment_within_its_sphere_μB"], "atoms": [["Eu", 0.5, 0.5, -1.149, 6.04], ["Eu", 0.0, 0.0, 1.149, 6.04], ["O", 0.0, 0.5, 0.0, -0.14], ["O", 0.5, 0.0, 0.0, -0.14], ["I", 0.0, 0.0, -3.086, -0.1], ["I", 0.5, 0.5, 3.086, -0.1]], "relaxed_in": "r²SCAN+rVV10"}, "bulk_crystal": {"origin_choice": 2, "cell": {"a": 3.98, "c": 9.267}, "sites": [["Eu", "2c", 0.25, 0.25, 0.1236], ["O", "2a", 0.75, 0.25, 0], ["I", "2c", 0.25, 0.25, 0.6694]], "relaxed_in": "r²SCAN+rVV10", "starting_structure": "a measured one from the Crystallography Open Database"}}, "values": {"exfoliation_energy_meV_per_Å2": 16.5, "exfoliation_energy_meV_per_atom": 44, "layer_band_gap_eV": 0.0, "layer_states_at_fermi_level_per_eV_per_atom": 0.68, "layer_gap_of_one_spin_eV": 4.01, "layer_work_function_eV": 6.61, "layer_magnetic_order": "ferromagnetic", "layer_net_moment_μB_per_formula_unit": 6.0, "layer_thickness_between_outermost_nuclei_Å": 6.17, "layer_strain_when_freed_percent": -0.2, "layer_spacing_in_the_crystal_Å": 9.27, "shortest_contact_between_layers_Å": 4.22}, "ground_state": {"method": "r²SCAN+rVV10", "program": "dft", "energy_above_hull_meV_per_atom": 0, "magnetic_order": "ferromagnetic"}, "notes_on_the_results": {"notes": ["The layer is a half-metal, whose Fermi level lies in the gap of one spin.", "The remaining notes are on the crystal's structure and ground state.", "Its Eu has a moment of about 6 μB, which marks it as trivalent, or nearly so. The real trivalent ion has no moment in its ground state, since its orbital moment, which is left out here, cancels its spin. r²SCAN+rVV10 also puts its one empty majority-spin 4f level at or just above the Fermi level, which closes any real gap or makes it far too narrow.", "r²SCAN puts europium's filled 4f states too high, which often closes a gap, and then makes its magnetic order unreliable. In that functional the crystal's electrons nearly fill whole bands, so the real one may well be a semiconductor.", "Spin–orbit coupling takes the ground state's density of states at the Fermi level from 0.68 to 0.99 per eV per atom. So large a change may come from a sharp peak, and is then unreliable.", "r²SCAN+rVV10 can choose the wrong magnetic order in a metal."]}, "run_times": {"this_property": ["r²SCAN+rVV10 single point, 2 runs (6 atoms, 1,372 k-points, spin-polarised): 16 to 59 s each on 16 vCPUs (AMD EPYC).", "r²SCAN+rVV10 single point, 2 runs (6 atoms, 196 k-points, spin-polarised, cell with vacuum): 35 to 40 s each on 4 vCPUs (AMD EPYC).", "r²SCAN+rVV10 relaxation in a fixed cell, 3 runs (6 atoms, 196 k-points, spin-polarised, cell with vacuum): from 14 s to 18 s (both of those: 4 steps) on 16 vCPUs (AMD EPYC), summing to 48 s.", "r²SCAN+rVV10 single point with band energies, 2 runs (6 atoms, 196 k-points, spin-polarised, cell with vacuum): 15 s (bands at 20 k-points) and 24 s (bands at 96 k-points) on 16 vCPUs (AMD EPYC).", "Together these used 48 vCPU-minutes."]}}